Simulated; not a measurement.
{"fragment": "SiHCl", "formula": "SiHCl", "face": "Ti₅Si₃(0001)", "about": "Part of a network of reactions for the thermal atomic layer deposition of Ti5Si3 on itself. The slab was cut from the crystal at rev-vdW-DF2's lattice (a = 7.444, c = 5.105 Å), and is 7.7 Å thick, with its lowest 53% of atoms held and Si and Ti outermost. In rev-vdW-DF2 it had the lowest surface energy of 13 endings of 3 low-index faces that aren't polar, each in its smallest cell, at chemical potentials midway between those of the film's equilibria with its two neighbouring solids. It's a magnet in rev-vdW-DF2, with up to 0.3 μB on an atom, and the learned potentials that proposed its structures take no spin. In rev-vdW-DF2's tests of this slab with Cl, CO and an adatom, a finer k-mesh than the energies' moved an energy of adsorption by up to 0.005 eV (0.2%), and more held layers by 0.08 eV (3.8%), where the percentages are of those energies' mean size. The moments lie in the slab's held underside, and the calculated crystal has none. They vary by a few μB a cell with the method and the k-mesh, at little cost in energy. r²SCAN+rVV10 would make the clean slab a stronger magnet, and 10 meV an atom lower than without spin, but that state isn't used.", "method": "Plane-wave PAW DFT. rev-vdW-DF2 made the structures and vibrations, from starts that learned potentials proposed, and r²SCAN+rVV10, optB88-vdW and RPBE are single points on those structures. optB88-vdW is close kin to rev-vdW-DF2, so their agreement shows little, and RPBE has no dispersion, so it binds large fragments too weakly. A star marks what is adsorbed. Each fragment is alone in its cell on a clean face, where a film that grows is crowded and rough. Energies are electronic, with no zero-point energy unless they say so. The slab is Ti54Si36, with its lowest 48 atoms held, in a cell of 1.44 nm² by 25 Å, with a dipole correction. Its k-mesh is 2×2 shifted for structures and 3×3 shifted for energies, which are extrapolated from a Gaussian smearing of 0.2 eV. Each energy had a search for lower electronic states. rev-vdW-DF2's also tested for a magnet, and the other methods have spin only where it found one. Free molecules and solids were relaxed in rev-vdW-DF2 too, in cells and meshes of their own, and each method has one cutoff for them and the slab. Atoms count as bonded within 1.22 times the sum of their covalent radii plus 0.1 Å, and hollows of different stacking aren't told apart. Wavenumbers are with the slab held still, so by the reduced mass the stretch of a bond to one of its atoms is too low, by up to about half where that atom is much the lighter.", "search": "The learned potential PET-MAD relaxed 40 starts, which were made by docking it at random sites. It then tried 16 changes to the lowest. Another learned potential relaxed 96 more starts. DFT relaxed 2 of the proposed structures.", "known_errors": ["Against 9 binding energies of H, O and small molecules on Ru, Rh and Ir, derived from measurements, the mean absolute error was 0.33 eV (29% of the mean size) in rev-vdW-DF2, 0.49 (43%) in r²SCAN+rVV10, 0.33 (29%) in optB88-vdW and 0.29 (25%) in RPBE. In rev-vdW-DF2, all of them were too strong. RPBE's error is mostly that of NH₃ and two alkanes, which it binds too weakly or not at all. In rev-vdW-DF2, 7 differences between them of over 0.2 eV (0.61 on average) were 25% off, and 100% had the right sign. So rev-vdW-DF2 missed our pass mark (0.2 eV and 25%, with differences under 50% off and 85% right in sign). Trends between faces are barely tested. No measured case had a halogen, a precursor or a large ligand, or was on Mo or a compound.", "A random 75 early fragments were searched again, about three times as hard and from another seed. In rev-vdW-DF2 that found a state over 0.1 eV lower (3% of a mean formation energy) in 6 of them, by at most 0.8 eV. The larger ones among them had had about 50 to 65 starts on PET-MAD, where later ones have 112."], "first_starts_that_became_something_else_on_PET-MAD": {"SiH* + Cl*": 25, "SiCl* + H*": 2}, "formation_energy_eV": {"reaction": "SiH4(g) + HCl(g) → SiHCl* + 2 H2(g)", "rev-vdW-DF2": -2.65, "r²SCAN+rVV10": -2.66, "optB88-vdW": -2.58, "RPBE": -1.8, "range": "0.86 eV, 36% of their mean size (0.08 eV without RPBE)", "signs": "agree"}, "in_rev-vdW-DF2": {"bonded": "Si to 3 Ti; H to 1 Ti; Cl to 1 Ti", "bonds_to_the_slab_Å": {"Si1–Ti(s)": [2.43, 2.6, 2.76], "H2–Ti(s)": [2.02], "Cl3–Ti(s)": [2.49]}, "own_bonds_Å": {"Si1–H2": 1.58, "Si1–Cl3": 2.26}, "bader_charge_e": -0.96, "bader_charges_e": {"Si1": 0.39, "H2": -0.65, "Cl3": -0.7}, "work_function_eV": {"clean": 4.54, "with_it": 4.76}, "d_band_centre_of_the_bonded_atoms_when_clean_eV": 0.95, "moment_of_the_cell_μB": {"clean": 2.07, "with_it": 0.32}, "largest_move_of_a_slab_atom_Å": 0.17, "wavenumbers_cm-1": "98 122 176 224 252 339 609 901 1674", "poses_and_their_eV_above_it_on_the_structures_mesh": [["Si to 3 Ti; H to 1 Ti; Cl to 1 Ti", 0.0], ["Si to 1 Si and 2 Ti; Cl to 1 Ti", 0.75]], "structure_Å": "Si1 0.00 0.00 1.66; H2 -1.51 0.42 1.84; Cl3 -0.26 -2.10 2.45; Ti(s) -0.17 -2.17 -0.03; Ti(s) -1.76 0.57 -0.16; Ti(s) 1.49 0.61 -0.15"}, "doubts": ["Some of these results are doubtful; see the notes after them."], "notes_on_the_results": {"doubts": ["It has no spin in r²SCAN+rVV10, which would make the slab a stronger magnet. Its energy includes rev-vdW-DF2's change with spin less the clean slab's, of -0.01 eV.", "It had the program's warning on its electronic state: unconfirmed state."]}, "run_times": ["a search for a fragment's poses with the learned potential PET-MAD (93 atoms): 302 s on 16 vCPUs (AMD EPYC).", "relaxations with a learned potential, and not DFT (93 atoms): 15 s on one shared H100.", "rev-vdW-DF2 relaxation of a slab, 3 runs (90 to 93 atoms): 360 to 1,695 s each on 16 vCPUs (AMD EPYC, Intel Xeon).", "rev-vdW-DF2 single point on a slab, with a search for lower electronic states, 5 runs (90 to 93 atoms): 38 to 9,352 s each on 16 vCPUs (AMD EPYC, Intel Xeon).", "r²SCAN+rVV10 single point on a slab, with a search for lower electronic states, 2 runs (90 to 93 atoms): 224 to 334 s each on 16 vCPUs (AMD EPYC, Intel Xeon).", "optB88-vdW single point on a slab, with a search for lower electronic states, 2 runs (90 to 93 atoms): 889 to 2,012 s each on 16 vCPUs (AMD EPYC).", "RPBE single point on a slab, with a search for lower electronic states, 2 runs (90 to 93 atoms): 1,175 to 1,569 s each on 16 vCPUs (AMD EPYC).", "rev-vdW-DF2 force constants of an adsorbate by finite differences in the DFT code (93 atoms): 864 s on 16 vCPUs (AMD EPYC)."]}